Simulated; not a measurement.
{"formula": "Rh2Ge3Se3", "space_group": "R-3", "property": "point defect", "of": {"defect": "I on Se's site", "site": ["Se", "18f", 0.0242, 0.1866, 0.3338]}, "method": {"name": "HSE06 supercell at one k-point, with the atoms held where r²SCAN left them after a search in PBEsol, and corrected for its size", "program": "VASP 6.6.1, with our DFT code for the band gap and the permittivities, and pydefect 0.10.1 for the correction"}, "notes": ["Only the nearest neighbours are listed, so longer bonds may be left out.", "A shallow level's depth isn't the hybrid's own, since the model takes its mass and permittivity from the study in r²SCAN."], "caution": "Some of these results are doubtful; see the notes after them.", "structure": {"cell": {"a": 12.125, "c": 14.93}, "sites": [["Rh", "6c", 0, 0, 0.2469], ["Rh", "18f", 0.0011, 0.4973, 0.2491], ["Ge", "18f", 0.0106, 0.174, 0.8391], ["Ge", "18f", 0.0587, 0.6036, 0.106], ["Se", "18f", 0.0242, 0.1866, 0.3338], ["Se", "18f", 0.0509, 0.597, 0.5966]], "relaxed_in": "r²SCAN", "starting_structure": "a calculated one from the Materials Project"}, "values": {"host_band_gap_eV": 0.97, "stable_charges": [1, 0], "transition_levels": [{"charges": "+1/0", "above_valence_band_eV": 0.93, "below_conduction_band_eV": 0.04, "kind": "shallow donor"}]}, "ground_state": {"method": "r²SCAN", "program": "our DFT code", "energy_above_hull_meV_per_atom": 0, "magnetic_order": "none"}, "notes_on_the_results": {"notes": ["Charges from +1 to −1 were calculated, in a supercell of 64 atoms whose images lie 12.1 Å apart. There, at one mean-value k-point, away from Γ, VASP relaxed eleven defect structures with PBEsol, and then, with r²SCAN, the best at each charge that the defect held. A relaxation stops, often at its first step in the second functional, once it is predicted to gain under 4 meV more in the first or 8 meV in the second, and that gain is counted. One that runs out of steps may have up to 50 meV left. The size correction (after Kumagai and Oba) uses a static permittivity of 22. Of two sites it is on the one that is lowest at a charge of +1, by 0.01 eV in PBEsol. Its other charges were started only there, and on another site its levels may differ.", "VASP then ran HSE06 on two of the defect's structures and on the perfect cell, with the atoms held. Those are the states that were stable in r²SCAN or might become so, and the hybrid hasn't tested any other charge. The valence-band top is the perfect cell's highest level, moved by r²SCAN's step from its k-point to the true top, and the gap of 1.0 eV is HSE06's by our DFT code.", "As the Fermi level rises through the gap, the defect's charge goes from +1 to 0. (+1/0) is shallow: no deeper state of its electron was found, and a hydrogen-like model with a calculated band mass of 1.3 free-electron masses binds it by roughly 0.038 eV. No negative state was found to be stable in the gap.", "Counting from the valence-band top, the study from r²SCAN's energies, in the same gap, has (+1/0) shallow, about 0.038 eV from the conduction-band bottom by a hydrogen-like model.", "At a charge of +1, it has 2 Rh at 2.58 to 2.63 Å and 2 Ge at 2.72 to 2.95 Å, where Se had 2 Rh at 2.50 to 2.55 Å and 2 Ge at 2.52 to 2.68 Å.", "In HSE06 some of the charge is in a band at a charge of 0, so that state is left out.", "This method can miss carriers that trap themselves on low-spin Co in its oxides, so it may miss one on Rh here, and a shallow level may in truth be deep. At a charge of −1 the extra electrons spread widely from each of the search's usual starting structures that settled in PBEsol, whose conduction band lies too low. So four distorted starting structures were relaxed again at a k-point where that band lies 0.09 eV higher. None gave a settled structure with those electrons localised in the gap. A DX centre isn't ruled out.", "These further numbers aren't settled. A state at a charge of 0 isn't counted, since some of the charge is in a band. If it is counted, then by HSE06's own states, at +1 and 0, (+1/0) lies 0.09 eV below the conduction-band bottom. The energy of so spread an electron depends on the cell. At its one k-point, the perfect crystal's lowest empty level lies 0.15 eV above the conduction-band bottom, and the electron gains up to 0.10 eV by exchange with itself.", "The remaining notes are on the crystal's structure and ground state.", "At its size, the gap in r²SCAN is typically 20 to 40% too narrow, by our tests, and can be under half the real one."], "on_the_method": {"known_error": "Twenty donors' levels were 0.13 eV from measured ones on average, but the eight deeper than 0.1 eV were 0.3 off and the worst 1.2."}}, "run_times": {"this_property": ["Our DFT code, r²SCAN single point (32 atoms, 3×3×3 k-mesh): 26 s on 4 vCPUs (AMD EPYC).", "Our DFT code, HSE06 single point with band energies (32 atoms, 32 k-points, bands at 1 k-point): 5.1 min on 32 vCPUs (AMD EPYC).", "Our DFT code, HSE06 single point (32 atoms, 32 k-points): 3.8 min on 32 vCPUs (AMD EPYC).", "Our DFT code, r²SCAN single point with band energies (32 atoms, 32 k-points, bands at 4 k-points): 14 s on 16 vCPUs (AMD EPYC).", "Our DFT code, r²SCAN DFPT Γ-point phonons, permittivity and Born charges with their ground state (32 atoms, 54 k-points, further k-points of its own for the field's response): 10 min on 16 vCPUs (AMD EPYC).", "pydefect, finite-size charge corrections, 11 runs: 2 to 4 s each on 4 vCPUs (AMD EPYC), summing to 25 s.", "Its runs, timed or not, include those on the perfect crystal, and the semilocal search for the defect's structures."]}}